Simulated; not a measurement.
{"formula": "Rb3RuF6", "space_group": "P-1", "property": "band gap", "method": {"name": "HSE06, without phonons or spin–orbit coupling", "program": "our DFT code", "known_error": "In our one test on a magnet of a 4d or 5d metal HSE06's gap was about 2 eV wider than the measured one, and in 44 magnetic insulators of 3d metals it missed by 0.7 eV on average."}, "notes": ["Excitations within a partly filled d shell can absorb light far below this gap.", "An atomic sphere holds only a third to three quarters of a 4d or 5d ion's spin.", "Coordinates of k are in the reciprocal axes of the conventional cell.", "The remaining notes are on the crystal's structure and ground state.", "r²SCAN can choose the wrong magnetic order, or give one to a crystal that really has none."], "caution": "The crystal's structure or ground state is in some doubt; see the notes after the results.", "structure": {"cell": {"a": 6.163, "b": 6.289, "c": 6.592, "alpha": 61.04, "beta": 62.5, "gamma": 62.08}, "sites": [["Rb", "1a", 0, 0, 0], ["Rb", "2i", 0.2574, 0.234, 0.2695], ["Ru", "1h", 0.5, 0.5, 0.5], ["F", "2i", 0.2082, 0.3645, 0.6466], ["F", "2i", 0.2745, 0.7676, 0.6695], ["F", "2i", 0.3825, 0.7402, 0.2081]], "relaxed_in": "r²SCAN", "starting_structure": "a calculated one from the Alexandria database"}, "values": {"band_gap_eV": 2.74, "gap_type": "direct", "valence_top_at": "zone-boundary point k = (0, 0.5, 0.5)", "conduction_bottom_at": "zone-boundary point k = (0, 0.5, 0.5)", "least_direct_gap_eV": 2.74, "sizes_of_the_largest_moments_within_atomic_spheres_μB": {"Ru": 0.66}}, "ground_state": {"method": "r²SCAN", "program": "our DFT code", "energy_above_hull_meV_per_atom": 14, "band_gap_eV": 0.87, "magnetic_order": "ferromagnetic", "kind_of_order_is_decided_in_this_method": false}, "notes_on_the_results": {"notes": ["Both edges belong to the minority spin.", "The remaining notes are on the crystal's structure and ground state.", "Only estimates put some other structures of this formula higher, so one may still be lower. They rest partly on a stored DFT result in VASP's r²SCAN+rVV10, shifted by a fit to the scale of our DFT code's r²SCAN, and partly on a structure that a learned potential relaxed, and DFT didn't.", "The magnetic order is undecided, since the lowest states are too close to rank with confidence.", "The gap depends on the order: in r²SCAN and on the same k-points, another state, with opposed spins and no net moment, has a gap that is 0.06 eV wider.", "The ground state leaves out spin–orbit coupling, which is strong on Ru, and can change or remove the moments, and with them the order and any gap."]}, "run_times": {"this_property": ["Our DFT code, HSE06 single point with band energies (10 atoms, 48 k-points, bands at 5 k-points, spin-polarised): 31 s on 16 vCPUs (AMD EPYC)."]}}